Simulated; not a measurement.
{"material": "amorphous B₀.₇Mg₀.₃O₁.₃₅ on GaN", "family": "amorphous insulators on GaN and silicon carbide", "design": {"channel": "GaN", "host": "B", "guest": "Mg", "share": 0.3, "nitrogen": 0}, "what": "one periodic stack of amorphous B₀.₇Mg₀.₃O₁.₃₅ and GaN(0001), with two interfaces", "formula": "Ga120Mg18B42H18N120O90", "method": "Quenched from the melt with the learned potential PET-MAD, and partly relaxed in r²SCAN with the channel's inner planes held. The barriers use this stack's line-up, HSE06 edges for the channel, and dielectric-dependent PBE0 edges for the vibrating glass. The channel is two mirrored halves, whose backs are capped with hydrogen and face each other across a gap.", "check_against_measurements": {"summary": "Barriers for holes were compared with 18 photoemission values from three groups, mostly of simple oxides on GaN. A change of insulator within one group's values was 0.63 eV off, against 1.03 eV for predicting no change, but among the metal oxides alone it was hardly better than predicting no change. Barriers for electrons failed the same check (1.6 eV off, no better than no change), and oxynitrides, the interface's own dipole and the other properties are unchecked.", "properties": {"barrier for holes": {"bar": "missed, with an error in a change of 0.63 eV, where 0.5 was allowed and predicting no change gives 1.03", "least_change_taken_as_resolved": "0.65 eV"}}, "failed": {"barrier for electrons": "an error in a change of 1.63 eV, against a bar of 0.50 and 1.60 for predicting no change"}}, "known_limit": "Against 12 measured cases on GaN and SiC, ten of this method's conduction edges were within about 0.8 eV, as often high as low. MgO's was about 3 eV too low, and that of an oxide of Al and Ti 1.5 eV too high. So a change in the barrier for electrons between insulators was no better than predicting none.", "caveats": ["By our own rule, a cell is partly crystallised if its cations' strongest Bragg peak is over half a perfect crystal's. Glassy ones have 0.15 to 0.4 of it, and some lie between.", "The hybrid's gaps of these glasses can miss those of real films by about 2 eV either way. Silica's is 9.9 eV against a measured 8.9 (Afanas'ev and Stesmans, 2000), and MgO's barriers on GaN are 2.3 eV for holes and 0.1 for electrons, against a measured 1.2 and 2.8 (Supardan and colleagues, 2019)."], "quench_ps": 14.1, "partly_crystallised": false, "strongest_bragg_peak_of_the_cations": 0.13, "barriers_ev": {"electrons": 4.629, "holes": 1.057}, "r2scan_gap_at_one_k_point_ev": 0.962, "largest_force_left_ev_angstrom": 0.667, "structure_from_learned_potential": {"lattice_angstrom": [[9.567, 5.524, 0.0], [-9.567, 5.524, 0.0], [0.0, 0.0, 48.954]], "sites_fractional": [["Ga", 0.0009, 0.5044, 0.5724], ["Ga", 0.1711, 0.837, 0.5731], ["Ga", 0.9973, 0.9947, 0.5699], ["Ga", 0.1614, 0.3234, 0.5731], ["Ga", 0.3202, 0.6529, 0.5748], ["Ga", 0.3315, 0.167, 0.5724], ["Ga", 0.4964, 0.4967, 0.5741], ["Ga", 0.6638, 0.8333, 0.567], ["Ga", 0.4927, 0.0005, 0.5712], ["Ga", 0.6727, 0.3381, 0.5761], ["Ga", 0.8385, 0.673, 0.5741], ["Ga", 0.8271, 0.1607, 0.5747], ["N", 0.1685, 0.6692, 0.5593], ["N", 0.3294, 0.0031, 0.5581], ["N", 0.1625, 0.1613, 0.5582], ["N", 0.3294, 0.4924, 0.5605], ["N", 0.4919, 0.8261, 0.5617], ["N", 0.5045, 0.3351, 0.5615], ["N", 0.6656, 0.6654, 0.5614], ["N", 0.8298, 0.9998, 0.5586], ["N", 0.6655, 0.1676, 0.5612], ["N", 0.834, 0.5051, 0.5605], ["N", 0.0015, 0.8308, 0.5589], ["N", 0.9949, 0.3298, 0.5618], ["Ga", 0.1671, 0.6675, 0.52], ["Ga", 0.3315, 0.0003, 0.5193], ["Ga", 0.1669, 0.1664, 0.5193], ["Ga", 0.3328, 0.4989, 0.5204], ["Ga", 0.4968, 0.8319, 0.5199], ["Ga", 0.5012, 0.3333, 0.5209], ["Ga", 0.667, 0.6647, 0.5199], ["Ga", 0.8343, 0.0018, 0.5188], ["Ga", 0.6672, 0.1679, 0.5207], ["Ga", 0.8333, 0.5006, 0.5206], ["Ga", 0.0006, 0.8323, 0.5196], ["Ga", 0.9995, 0.3328, 0.5208], ["N", 0.0, 0.5, 0.507], ["N", 0.1667, 0.8333, 0.507], ["N", 0.0, 0.0, 0.507], ["N", 0.1667, 0.3333, 0.507], ["N", 0.3333, 0.6667, 0.507], ["N", 0.3333, 0.1667, 0.507], ["N", 0.5, 0.5, 0.507], ["N", 0.6667, 0.8333, 0.507], ["N", 0.5, 0.0, 0.507], ["N", 0.6667, 0.3333, 0.507], ["N", 0.8333, 0.6667, 0.507], ["N", 0.8333, 0.1667, 0.507], ["Ga", 0.0, 0.5, 0.467], ["Ga", 0.1667, 0.8333, 0.467], ["Ga", 0.0, 0.0, 0.467], ["Ga", 0.1667, 0.3333, 0.467], ["Ga", 0.3333, 0.6667, 0.467], ["Ga", 0.3333, 0.1667, 0.467], ["Ga", 0.5, 0.5, 0.467], ["Ga", 0.6667, 0.8333, 0.467], ["Ga", 0.5, 0.0, 0.467], ["Ga", 0.6667, 0.3333, 0.467], ["Ga", 0.8333, 0.6667, 0.467], ["Ga", 0.8333, 0.1667, 0.467], ["N", 0.1667, 0.6667, 0.454], ["N", 0.3333, 1.0, 0.454], ["N", 0.1667, 0.1667, 0.454], ["N", 0.3333, 0.5, 0.454], ["N", 0.5, 0.8333, 0.454], ["N", 0.5, 0.3333, 0.454], ["N", 0.6667, 0.6667, 0.454], ["N", 0.8333, 1.0, 0.454], ["N", 0.6667, 0.1667, 0.454], ["N", 0.8333, 0.5, 0.454], ["N", 0.0, 0.8333, 0.454], ["N", 1.0, 0.3333, 0.454], ["Ga", 0.1667, 0.6667, 0.414], ["Ga", 0.3333, 1.0, 0.414], ["Ga", 0.1667, 0.1667, 0.414], ["Ga", 0.3333, 0.5, 0.414], ["Ga", 0.5, 0.8333, 0.414], ["Ga", 0.5, 0.3333, 0.414], ["Ga", 0.6667, 0.6667, 0.414], ["Ga", 0.8333, 1.0, 0.414], ["Ga", 0.6667, 0.1667, 0.414], ["Ga", 0.8333, 0.5, 0.414], ["Ga", 0.0, 0.8333, 0.414], ["Ga", 1.0, 0.3333, 0.414], ["N", 0.0, 0.5, 0.4009], ["N", 0.1667, 0.8333, 0.4009], ["N", 0.0, 0.0, 0.4009], ["N", 0.1667, 0.3333, 0.4009], ["N", 0.3333, 0.6667, 0.4009], ["N", 0.3333, 0.1667, 0.4009], ["N", 0.5, 0.5, 0.4009], ["N", 0.6667, 0.8333, 0.4009], ["N", 0.5, 0.0, 0.4009], ["N", 0.6667, 0.3333, 0.4009], ["N", 0.8333, 0.6667, 0.4009], ["N", 0.8333, 0.1667, 0.4009], ["Ga", 0.0, 0.5, 0.3609], ["Ga", 0.1667, 0.8333, 0.3609], ["Ga", 0.0, 0.0, 0.3609], ["Ga", 0.1667, 0.3333, 0.3609], ["Ga", 0.3333, 0.6667, 0.3609], ["Ga", 0.3333, 0.1667, 0.3609], ["Ga", 0.5, 0.5, 0.3609], ["Ga", 0.6667, 0.8333, 0.3609], ["Ga", 0.5, 0.0, 0.3609], ["Ga", 0.6667, 0.3333, 0.3609], ["Ga", 0.8333, 0.6667, 0.3609], ["Ga", 0.8333, 0.1667, 0.3609], ["N", 0.1667, 0.6667, 0.3479], ["N", 0.3333, 1.0, 0.3479], ["N", 0.1667, 0.1667, 0.3479], ["N", 0.3333, 0.5, 0.3479], ["N", 0.5, 0.8333, 0.3479], ["N", 0.5, 0.3333, 0.3479], ["N", 0.6667, 0.6667, 0.3479], ["N", 0.8333, 1.0, 0.3479], ["N", 0.6667, 0.1667, 0.3479], ["N", 0.8333, 0.5, 0.3479], ["N", 0.0, 0.8333, 0.3479], ["N", 1.0, 0.3333, 0.3479], ["H", 0.3333, 1.0, 0.327], ["H", 0.1667, 0.1667, 0.327], ["H", 0.3333, 0.5, 0.327], ["H", 0.5, 0.8333, 0.327], ["H", 0.6667, 0.6667, 0.327], ["H", 0.6667, 0.1667, 0.327], ["H", 0.8333, 0.5, 0.327], ["H", 0.0, 0.8333, 0.327], ["H", 1.0, 0.3333, 0.327], ["Ga", 0.9936, 0.4945, 0.0029], ["Ga", 0.1637, 0.8271, 0.0013], ["Ga", 0.001, 0.9995, 0.9993], ["Ga", 0.1654, 0.3268, 0.9966], ["Ga", 0.3284, 0.6622, 0.0026], ["Ga", 0.3242, 0.1553, 0.9989], ["Ga", 0.4989, 0.4988, 0.0004], ["Ga", 0.6698, 0.8343, 0.9993], ["Ga", 0.5005, 0.001, 0.0015], ["Ga", 0.6794, 0.3361, 0.9991], ["Ga", 0.8271, 0.6637, 0.0002], ["Ga", 0.8225, 0.1575, 0.9999], ["N", 0.1624, 0.6616, 0.0153], ["N", 0.3309, 0.9942, 0.0134], ["N", 0.1661, 0.1651, 0.0131], ["N", 0.33, 0.4946, 0.0128], ["N", 0.4998, 0.8311, 0.0119], ["N", 0.5004, 0.3274, 0.0091], ["N", 0.6625, 0.6657, 0.0145], ["N", 0.8352, 0.9968, 0.0133], ["N", 0.6638, 0.1663, 0.0144], ["N", 0.8331, 0.5038, 0.0146], ["N", 0.9977, 0.8302, 0.0119], ["N", 0.996, 0.3253, 0.0111], ["Ga", 0.1661, 0.6663, 0.0543], ["Ga", 0.3332, 0.9996, 0.0533], ["Ga", 0.1665, 0.1668, 0.0527], ["Ga", 0.3325, 0.4983, 0.0529], ["Ga", 0.501, 0.8332, 0.0529], ["Ga", 0.5003, 0.3322, 0.0519], ["Ga", 0.6663, 0.667, 0.0534], ["Ga", 0.8339, 0.9993, 0.0529], ["Ga", 0.667, 0.1672, 0.0536], ["Ga", 0.833, 0.5009, 0.0538], ["Ga", 0.9992, 0.833, 0.0526], ["Ga", 0.0001, 0.3313, 0.0523], ["N", 0.0, 0.5, 0.0661], ["N", 0.1667, 0.8333, 0.0661], ["N", 0.0, 0.0, 0.0661], ["N", 0.1667, 0.3333, 0.0661], ["N", 0.3333, 0.6667, 0.0661], ["N", 0.3333, 0.1667, 0.0661], ["N", 0.5, 0.5, 0.0661], ["N", 0.6667, 0.8333, 0.0661], ["N", 0.5, 0.0, 0.0661], ["N", 0.6667, 0.3333, 0.0661], ["N", 0.8333, 0.6667, 0.0661], ["N", 0.8333, 0.1667, 0.0661], ["Ga", 0.0, 0.5, 0.1061], ["Ga", 0.1667, 0.8333, 0.1061], ["Ga", 0.0, 0.0, 0.1061], ["Ga", 0.1667, 0.3333, 0.1061], ["Ga", 0.3333, 0.6667, 0.1061], ["Ga", 0.3333, 0.1667, 0.1061], ["Ga", 0.5, 0.5, 0.1061], ["Ga", 0.6667, 0.8333, 0.1061], ["Ga", 0.5, 0.0, 0.1061], ["Ga", 0.6667, 0.3333, 0.1061], ["Ga", 0.8333, 0.6667, 0.1061], ["Ga", 0.8333, 0.1667, 0.1061], ["N", 0.1667, 0.6667, 0.1192], ["N", 0.3333, 1.0, 0.1192], ["N", 0.1667, 0.1667, 0.1192], ["N", 0.3333, 0.5, 0.1192], ["N", 0.5, 0.8333, 0.1192], ["N", 0.5, 0.3333, 0.1192], ["N", 0.6667, 0.6667, 0.1192], ["N", 0.8333, 1.0, 0.1192], ["N", 0.6667, 0.1667, 0.1192], ["N", 0.8333, 0.5, 0.1192], ["N", 0.0, 0.8333, 0.1192], ["N", 1.0, 0.3333, 0.1192], ["Ga", 0.1667, 0.6667, 0.1592], ["Ga", 0.3333, 1.0, 0.1592], ["Ga", 0.1667, 0.1667, 0.1592], ["Ga", 0.3333, 0.5, 0.1592], ["Ga", 0.5, 0.8333, 0.1592], ["Ga", 0.5, 0.3333, 0.1592], ["Ga", 0.6667, 0.6667, 0.1592], ["Ga", 0.8333, 1.0, 0.1592], ["Ga", 0.6667, 0.1667, 0.1592], ["Ga", 0.8333, 0.5, 0.1592], ["Ga", 0.0, 0.8333, 0.1592], ["Ga", 1.0, 0.3333, 0.1592], ["N", 0.0, 0.5, 0.1722], ["N", 0.1667, 0.8333, 0.1722], ["N", 0.0, 0.0, 0.1722], ["N", 0.1667, 0.3333, 0.1722], ["N", 0.3333, 0.6667, 0.1722], ["N", 0.3333, 0.1667, 0.1722], ["N", 0.5, 0.5, 0.1722], ["N", 0.6667, 0.8333, 0.1722], ["N", 0.5, 0.0, 0.1722], ["N", 0.6667, 0.3333, 0.1722], ["N", 0.8333, 0.6667, 0.1722], ["N", 0.8333, 0.1667, 0.1722], ["Ga", 0.0, 0.5, 0.2122], ["Ga", 0.1667, 0.8333, 0.2122], ["Ga", 0.0, 0.0, 0.2122], ["Ga", 0.1667, 0.3333, 0.2122], ["Ga", 0.3333, 0.6667, 0.2122], ["Ga", 0.3333, 0.1667, 0.2122], ["Ga", 0.5, 0.5, 0.2122], ["Ga", 0.6667, 0.8333, 0.2122], ["Ga", 0.5, 0.0, 0.2122], ["Ga", 0.6667, 0.3333, 0.2122], ["Ga", 0.8333, 0.6667, 0.2122], ["Ga", 0.8333, 0.1667, 0.2122], ["N", 0.1667, 0.6667, 0.2253], ["N", 0.3333, 1.0, 0.2253], ["N", 0.1667, 0.1667, 0.2253], ["N", 0.3333, 0.5, 0.2253], ["N", 0.5, 0.8333, 0.2253], ["N", 0.5, 0.3333, 0.2253], ["N", 0.6667, 0.6667, 0.2253], ["N", 0.8333, 1.0, 0.2253], ["N", 0.6667, 0.1667, 0.2253], ["N", 0.8333, 0.5, 0.2253], ["N", 0.0, 0.8333, 0.2253], ["N", 1.0, 0.3333, 0.2253], ["H", 0.3333, 1.0, 0.2461], ["H", 0.1667, 0.1667, 0.2461], ["H", 0.3333, 0.5, 0.2461], ["H", 0.5, 0.8333, 0.2461], ["H", 0.6667, 0.6667, 0.2461], ["H", 0.6667, 0.1667, 0.2461], ["H", 0.8333, 0.5, 0.2461], ["H", 0.0, 0.8333, 0.2461], ["H", 1.0, 0.3333, 0.2461], ["O", 0.1611, 0.0859, 0.9219], ["Mg", 0.1902, 0.4857, 0.8288], ["B", 0.4473, 0.6664, 0.8561], ["O", 0.7442, 0.0647, 0.9673], ["B", 0.6438, 0.281, 0.8185], ["O", 0.1465, 0.1342, 0.6447], ["O", 0.6364, 0.358, 0.6548], ["O", 0.9126, 0.8322, 0.738], ["O", 0.7942, 0.0987, 0.6117], ["O", 0.6085, 0.4478, 0.6961], ["O", 0.2686, 0.6313, 0.9652], ["O", 0.8516, 0.5192, 0.7281], ["B", 0.2187, 0.8814, 0.7774], ["O", 0.7081, 0.8479, 0.7404], ["O", 0.1177, 0.7217, 0.7014], ["O", 0.9422, 0.3977, 0.7883], ["O", 0.3156, 0.1957, 0.6089], ["O", 0.496, 0.5197, 0.612], ["B", 0.8742, 0.8154, 0.6753], ["O", 0.9343, 0.1494, 0.9153], ["B", 0.6587, 0.6607, 0.9609], ["O", 0.4929, 0.6215, 0.7851], ["Mg", 0.7904, 0.8096, 0.7772], ["O", 0.6774, 0.7923, 0.8139], ["O", 0.5351, 0.8981, 0.7229], ["O", 0.633, 0.0851, 0.6918], ["B", 0.5155, 0.9783, 0.7038], ["B", 0.0477, 0.1723, 0.8506], ["O", 0.0161, 0.5209, 0.8303], ["Mg", 0.1605, 0.9725, 0.888], ["B", 0.1429, 0.0586, 0.949], ["B", 0.7337, 0.1556, 0.7111], ["O", 0.0785, 0.7277, 0.6524], ["O", 0.9453, 0.0071, 0.7842], ["Mg", 0.2651, 0.3809, 0.7535], ["O", 0.3511, 0.4247, 0.6548], ["O", 0.8289, 0.8802, 0.6962], ["B", 0.7577, 0.4036, 0.8761], ["Mg", 0.9473, 0.0947, 0.6358], ["B", 0.5506, 0.5537, 0.7715], ["O", 0.7754, 0.0788, 0.7267], ["Mg", 0.7896, 0.2038, 0.9049], ["O", 0.8815, 0.88, 0.6484], ["B", 0.0862, 0.9175, 0.8423], ["O", 0.1962, 0.3292, 0.9603], ["B", 0.0691, 0.4372, 0.7759], ["O", 0.7809, 0.3447, 0.9679], ["O", 0.0559, 0.1319, 0.8782], ["B", 0.7907, 0.8031, 0.7222], ["O", 0.01, 0.8432, 0.6845], ["O", 0.2662, 0.5841, 0.6102], ["O", 0.7796, 0.6593, 0.6712], ["B", 0.3827, 0.0751, 0.6854], ["B", 0.1559, 0.6508, 0.9616], ["O", 0.9942, 0.4343, 0.705], ["Mg", 0.8919, 0.5699, 0.6342], ["Mg", 0.14, 0.2635, 0.9202], ["O", 0.6863, 0.7987, 0.9611], ["Mg", 0.3251, 0.1243, 0.8147], ["B", 0.018, 0.0197, 0.8108], ["B", 0.6967, 0.5909, 0.6925], ["O", 0.0282, 0.535, 0.6095], ["O", 0.5634, 0.7417, 0.8694], ["O", 0.1787, 0.4344, 0.787], ["B", 0.8957, 0.8414, 0.6224], ["Mg", 0.7485, 0.874, 0.8559], ["O", 0.4299, 0.6536, 0.8275], ["O", 0.014, 0.0113, 0.9613], ["O", 0.6467, 0.0379, 0.9243], ["O", 0.6912, 0.6032, 0.7719], ["O", 0.2173, 0.0273, 0.8482], ["B", 0.7126, 0.3113, 0.6378], ["O", 0.8527, 0.7079, 0.6126], ["Mg", 0.0073, 0.7151, 0.7329], ["B", 0.2446, 0.7669, 0.8949], ["O", 0.1718, 0.7152, 0.8725], ["B", 0.9679, 0.3573, 0.6539], ["B", 0.4194, 0.4727, 0.6333], ["B", 0.6321, 0.0471, 0.9509], ["B", 0.6743, 0.0676, 0.6268], ["B", 0.8741, 0.4205, 0.7175], ["O", 0.8613, 0.3854, 0.6505], ["O", 0.0175, 0.5345, 0.9637], ["O", 0.1155, 0.1674, 0.7503], ["B", 0.1892, 0.8044, 0.634], ["O", 0.2598, 0.0726, 0.9639], ["O", 0.1299, 0.2548, 0.6088], ["O", 0.7418, 0.0599, 0.8611], ["O", 0.6504, 0.1649, 0.6372], ["O", 0.6968, 0.655, 0.7163], ["O", 0.03, 0.899, 0.8159], ["O", 0.9631, 0.2382, 0.6621], ["B", 0.2912, 0.5732, 0.8952], ["O", 0.506, 0.0197, 0.9632], ["O", 0.3219, 0.8329, 0.6417], ["O", 0.9484, 0.9578, 0.606], ["O", 0.5708, 0.9285, 0.6313], ["O", 0.7733, 0.4, 0.8176], ["O", 0.1508, 0.8327, 0.6099], ["O", 0.2979, 0.6879, 0.9084], ["B", 0.5749, 0.3341, 0.6792], ["B", 0.9394, 0.0622, 0.8952], ["O", 0.7332, 0.382, 0.6115], ["B", 0.1387, 0.5313, 0.6222], ["O", 0.9633, 0.0551, 0.8342], ["O", 0.3143, 0.5754, 0.8673], ["O", 0.1084, 0.4642, 0.6474], ["B", 0.6717, 0.9387, 0.73], ["O", 0.4676, 0.441, 0.7551], ["O", 0.2691, 0.4608, 0.9102], ["B", 0.0756, 0.7639, 0.6807], ["Mg", 0.3257, 0.953, 0.9434], ["Mg", 0.1696, 0.3399, 0.6782], ["O", 0.3163, 0.9838, 0.7893], ["O", 0.8117, 0.5329, 0.8745], ["O", 0.8413, 0.9273, 0.8954], ["B", 0.0962, 0.4479, 0.7231], ["O", 0.4771, 0.2112, 0.6906], ["O", 0.654, 0.154, 0.8239], ["O", 0.7621, 0.2862, 0.7171], ["O", 0.1534, 0.1528, 0.6916], ["O", 0.0082, 0.8311, 0.8627], ["O", 0.2705, 0.0439, 0.6691], ["O", 0.1107, 0.3028, 0.8438], ["Mg", 0.0186, 0.0248, 0.7192], ["O", 0.7608, 0.628, 0.9644], ["O", 0.1973, 0.4193, 0.7161], ["O", 0.4306, 0.9886, 0.6055], ["O", 0.8967, 0.3833, 0.9245], ["B", 0.6996, 0.1158, 0.8441], ["B", 0.9126, 0.4388, 0.8127], ["O", 0.175, 0.7832, 0.9635], ["O", 0.1238, 0.779, 0.7648], ["O", 0.158, 0.1404, 0.7987], ["B", 0.5424, 0.6958, 0.8093], ["B", 0.0776, 0.1119, 0.7751], ["Mg", 0.3333, 0.5153, 0.9469], ["B", 0.4394, 0.9159, 0.6267], ["Mg", 0.6597, 0.4853, 0.7392], ["B", 0.8877, 0.4145, 0.9495], ["O", 0.2655, 0.8901, 0.9071], ["O", 0.5204, 0.2671, 0.816], ["O", 0.0746, 0.479, 0.7491], ["O", 0.7062, 0.2726, 0.8778], ["B", 0.1913, 0.1073, 0.6696], ["O", 0.5168, 0.5564, 0.9628], ["Mg", 0.7954, 0.9653, 0.9349], ["B", 0.2059, 0.1976, 0.6197], ["Mg", 0.9939, 0.6462, 0.8574], ["O", 0.3911, 0.9678, 0.6976]]}, "structure_after_r2scan": {"lattice_angstrom": [[9.567, 5.524, 0.0], [-9.567, 5.524, 0.0], [0.0, 0.0, 48.954]], "sites_fractional": [["Ga", 0.9998, 0.5066, 0.5745], ["Ga", 0.1698, 0.8376, 0.5733], ["Ga", 0.9976, 0.9968, 0.5698], ["Ga", 0.1616, 0.3257, 0.5733], ["Ga", 0.3217, 0.655, 0.5746], ["Ga", 0.3327, 0.1692, 0.5728], ["Ga", 0.4978, 0.4987, 0.5739], ["Ga", 0.6653, 0.8358, 0.5676], ["Ga", 0.4935, 0.0031, 0.5717], ["Ga", 0.6736, 0.3372, 0.5753], ["Ga", 0.8389, 0.6748, 0.5751], ["Ga", 0.8265, 0.1641, 0.5753], ["N", 0.1682, 0.6704, 0.5595], ["N", 0.3297, 0.0043, 0.5585], ["N", 0.1634, 0.1633, 0.5584], ["N", 0.3304, 0.4938, 0.5603], ["N", 0.4929, 0.8287, 0.5618], ["N", 0.5059, 0.3368, 0.5613], ["N", 0.6671, 0.6679, 0.5612], ["N", 0.8302, 0.003, 0.5588], ["N", 0.6655, 0.1673, 0.5604], ["N", 0.8356, 0.5083, 0.5607], ["N", 0.0008, 0.832, 0.559], ["N", 0.9953, 0.3332, 0.5623], ["Ga", 0.1666, 0.6674, 0.5204], ["Ga", 0.3316, 0.0005, 0.5196], ["Ga", 0.1671, 0.1667, 0.5195], ["Ga", 0.3327, 0.4988, 0.5205], ["Ga", 0.4969, 0.8323, 0.5202], ["Ga", 0.5015, 0.3335, 0.521], ["Ga", 0.6674, 0.6652, 0.5202], ["Ga", 0.8341, 0.0023, 0.5192], ["Ga", 0.6673, 0.1677, 0.5206], ["Ga", 0.8341, 0.5015, 0.521], ["Ga", 0.0004, 0.8321, 0.5199], ["Ga", 0.9992, 0.3336, 0.5213], ["N", 0.0, 0.5, 0.507], ["N", 0.1667, 0.8333, 0.507], ["N", 0.0, 0.0, 0.507], ["N", 0.1667, 0.3333, 0.507], ["N", 0.3333, 0.6667, 0.507], ["N", 0.3333, 0.1667, 0.507], ["N", 0.5, 0.5, 0.507], ["N", 0.6667, 0.8333, 0.507], ["N", 0.5, 0.0, 0.507], ["N", 0.6667, 0.3333, 0.507], ["N", 0.8333, 0.6667, 0.507], ["N", 0.8333, 0.1667, 0.507], ["Ga", 0.0, 0.5, 0.467], ["Ga", 0.1667, 0.8333, 0.467], ["Ga", 0.0, 0.0, 0.467], ["Ga", 0.1667, 0.3333, 0.467], ["Ga", 0.3333, 0.6667, 0.467], ["Ga", 0.3333, 0.1667, 0.467], ["Ga", 0.5, 0.5, 0.467], ["Ga", 0.6667, 0.8333, 0.467], ["Ga", 0.5, 0.0, 0.467], ["Ga", 0.6667, 0.3333, 0.467], ["Ga", 0.8333, 0.6667, 0.467], ["Ga", 0.8333, 0.1667, 0.467], ["N", 0.1667, 0.6667, 0.454], ["N", 0.3333, 1.0, 0.454], ["N", 0.1667, 0.1667, 0.454], ["N", 0.3333, 0.5, 0.454], ["N", 0.5, 0.8333, 0.454], ["N", 0.5, 0.3333, 0.454], ["N", 0.6667, 0.6667, 0.454], ["N", 0.8333, 1.0, 0.454], ["N", 0.6667, 0.1667, 0.454], ["N", 0.8333, 0.5, 0.454], ["N", 0.0, 0.8333, 0.454], ["N", 1.0, 0.3333, 0.454], ["Ga", 0.1667, 0.6667, 0.414], ["Ga", 0.3333, 1.0, 0.414], ["Ga", 0.1667, 0.1667, 0.414], ["Ga", 0.3333, 0.5, 0.414], ["Ga", 0.5, 0.8333, 0.414], ["Ga", 0.5, 0.3333, 0.414], ["Ga", 0.6667, 0.6667, 0.414], ["Ga", 0.8333, 1.0, 0.414], ["Ga", 0.6667, 0.1667, 0.414], ["Ga", 0.8333, 0.5, 0.414], ["Ga", 0.0, 0.8333, 0.414], ["Ga", 1.0, 0.3333, 0.414], ["N", 0.0, 0.5, 0.4009], ["N", 0.1667, 0.8333, 0.4009], ["N", 0.0, 0.0, 0.4009], ["N", 0.1667, 0.3333, 0.4009], ["N", 0.3333, 0.6667, 0.4009], ["N", 0.3333, 0.1667, 0.4009], ["N", 0.5, 0.5, 0.4009], ["N", 0.6667, 0.8333, 0.4009], ["N", 0.5, 0.0, 0.4009], ["N", 0.6667, 0.3333, 0.4009], ["N", 0.8333, 0.6667, 0.4009], ["N", 0.8333, 0.1667, 0.4009], ["Ga", 0.0, 0.5, 0.3609], ["Ga", 0.1667, 0.8333, 0.3609], ["Ga", 0.0, 0.0, 0.3609], ["Ga", 0.1667, 0.3333, 0.3609], ["Ga", 0.3333, 0.6667, 0.3609], ["Ga", 0.3333, 0.1667, 0.3609], ["Ga", 0.5, 0.5, 0.3609], ["Ga", 0.6667, 0.8333, 0.3609], ["Ga", 0.5, 0.0, 0.3609], ["Ga", 0.6667, 0.3333, 0.3609], ["Ga", 0.8333, 0.6667, 0.3609], ["Ga", 0.8333, 0.1667, 0.3609], ["N", 0.1667, 0.6667, 0.3479], ["N", 0.3333, 1.0, 0.3479], ["N", 0.1667, 0.1667, 0.3479], ["N", 0.3333, 0.5, 0.3479], ["N", 0.5, 0.8333, 0.3479], ["N", 0.5, 0.3333, 0.3479], ["N", 0.6667, 0.6667, 0.3479], ["N", 0.8333, 1.0, 0.3479], ["N", 0.6667, 0.1667, 0.3479], ["N", 0.8333, 0.5, 0.3479], ["N", 0.0, 0.8333, 0.3479], ["N", 1.0, 0.3333, 0.3479], ["H", 0.3333, 1.0, 0.327], ["H", 0.1667, 0.1667, 0.327], ["H", 0.3333, 0.5, 0.327], ["H", 0.5, 0.8333, 0.327], ["H", 0.6667, 0.6667, 0.327], ["H", 0.6667, 0.1667, 0.327], ["H", 0.8333, 0.5, 0.327], ["H", 0.0, 0.8333, 0.327], ["H", 1.0, 0.3333, 0.327], ["Ga", 0.9942, 0.494, 0.0018], ["Ga", 0.1654, 0.8271, 0.001], ["Ga", 0.004, 0.0009, 0.9986], ["Ga", 0.168, 0.3276, 0.9966], ["Ga", 0.3301, 0.6631, 0.0025], ["Ga", 0.3264, 0.1565, 0.9987], ["Ga", 0.5014, 0.5005, 0.0005], ["Ga", 0.6731, 0.8371, 0.9985], ["Ga", 0.5028, 0.002, 0.0015], ["Ga", 0.6813, 0.3363, 0.9992], ["Ga", 0.8291, 0.6644, 0.0002], ["Ga", 0.8247, 0.1589, 0.9994], ["N", 0.1631, 0.6612, 0.0149], ["N", 0.3322, 0.9944, 0.0133], ["N", 0.1684, 0.1657, 0.0131], ["N", 0.3325, 0.4961, 0.0129], ["N", 0.5022, 0.832, 0.0118], ["N", 0.5025, 0.3286, 0.0093], ["N", 0.6652, 0.6679, 0.0143], ["N", 0.8383, 0.998, 0.0131], ["N", 0.6662, 0.1669, 0.0145], ["N", 0.8355, 0.5047, 0.0145], ["N", 1.0, 0.8312, 0.0117], ["N", 0.9982, 0.3265, 0.011], ["Ga", 0.1658, 0.6661, 0.054], ["Ga", 0.3331, 0.9995, 0.0531], ["Ga", 0.1665, 0.1668, 0.0525], ["Ga", 0.3326, 0.4984, 0.0528], ["Ga", 0.5014, 0.8332, 0.0527], ["Ga", 0.5005, 0.3322, 0.0518], ["Ga", 0.6666, 0.6674, 0.0533], ["Ga", 0.8343, 0.9994, 0.0526], ["Ga", 0.6672, 0.1672, 0.0535], ["Ga", 0.8335, 0.5011, 0.0537], ["Ga", 0.9995, 0.8333, 0.0524], ["Ga", 0.0002, 0.3315, 0.0521], ["N", 0.0, 0.5, 0.0661], ["N", 0.1667, 0.8333, 0.0661], ["N", 0.0, 0.0, 0.0661], ["N", 0.1667, 0.3333, 0.0661], ["N", 0.3333, 0.6667, 0.0661], ["N", 0.3333, 0.1667, 0.0661], ["N", 0.5, 0.5, 0.0661], ["N", 0.6667, 0.8333, 0.0661], ["N", 0.5, 0.0, 0.0661], ["N", 0.6667, 0.3333, 0.0661], ["N", 0.8333, 0.6667, 0.0661], ["N", 0.8333, 0.1667, 0.0661], ["Ga", 0.0, 0.5, 0.1061], ["Ga", 0.1667, 0.8333, 0.1061], ["Ga", 0.0, 0.0, 0.1061], ["Ga", 0.1667, 0.3333, 0.1061], ["Ga", 0.3333, 0.6667, 0.1061], ["Ga", 0.3333, 0.1667, 0.1061], ["Ga", 0.5, 0.5, 0.1061], ["Ga", 0.6667, 0.8333, 0.1061], ["Ga", 0.5, 0.0, 0.1061], ["Ga", 0.6667, 0.3333, 0.1061], ["Ga", 0.8333, 0.6667, 0.1061], ["Ga", 0.8333, 0.1667, 0.1061], ["N", 0.1667, 0.6667, 0.1192], ["N", 0.3333, 1.0, 0.1192], ["N", 0.1667, 0.1667, 0.1192], ["N", 0.3333, 0.5, 0.1192], ["N", 0.5, 0.8333, 0.1192], ["N", 0.5, 0.3333, 0.1192], ["N", 0.6667, 0.6667, 0.1192], ["N", 0.8333, 1.0, 0.1192], ["N", 0.6667, 0.1667, 0.1192], ["N", 0.8333, 0.5, 0.1192], ["N", 0.0, 0.8333, 0.1192], ["N", 1.0, 0.3333, 0.1192], ["Ga", 0.1667, 0.6667, 0.1592], ["Ga", 0.3333, 1.0, 0.1592], ["Ga", 0.1667, 0.1667, 0.1592], ["Ga", 0.3333, 0.5, 0.1592], ["Ga", 0.5, 0.8333, 0.1592], ["Ga", 0.5, 0.3333, 0.1592], ["Ga", 0.6667, 0.6667, 0.1592], ["Ga", 0.8333, 1.0, 0.1592], ["Ga", 0.6667, 0.1667, 0.1592], ["Ga", 0.8333, 0.5, 0.1592], ["Ga", 0.0, 0.8333, 0.1592], ["Ga", 1.0, 0.3333, 0.1592], ["N", 0.0, 0.5, 0.1722], ["N", 0.1667, 0.8333, 0.1722], ["N", 0.0, 0.0, 0.1722], ["N", 0.1667, 0.3333, 0.1722], ["N", 0.3333, 0.6667, 0.1722], ["N", 0.3333, 0.1667, 0.1722], ["N", 0.5, 0.5, 0.1722], ["N", 0.6667, 0.8333, 0.1722], ["N", 0.5, 0.0, 0.1722], ["N", 0.6667, 0.3333, 0.1722], ["N", 0.8333, 0.6667, 0.1722], ["N", 0.8333, 0.1667, 0.1722], ["Ga", 0.0, 0.5, 0.2122], ["Ga", 0.1667, 0.8333, 0.2122], ["Ga", 0.0, 0.0, 0.2122], ["Ga", 0.1667, 0.3333, 0.2122], ["Ga", 0.3333, 0.6667, 0.2122], ["Ga", 0.3333, 0.1667, 0.2122], ["Ga", 0.5, 0.5, 0.2122], ["Ga", 0.6667, 0.8333, 0.2122], ["Ga", 0.5, 0.0, 0.2122], ["Ga", 0.6667, 0.3333, 0.2122], ["Ga", 0.8333, 0.6667, 0.2122], ["Ga", 0.8333, 0.1667, 0.2122], ["N", 0.1667, 0.6667, 0.2253], ["N", 0.3333, 1.0, 0.2253], ["N", 0.1667, 0.1667, 0.2253], ["N", 0.3333, 0.5, 0.2253], ["N", 0.5, 0.8333, 0.2253], ["N", 0.5, 0.3333, 0.2253], ["N", 0.6667, 0.6667, 0.2253], ["N", 0.8333, 1.0, 0.2253], ["N", 0.6667, 0.1667, 0.2253], ["N", 0.8333, 0.5, 0.2253], ["N", 0.0, 0.8333, 0.2253], ["N", 1.0, 0.3333, 0.2253], ["H", 0.3333, 1.0, 0.2461], ["H", 0.1667, 0.1667, 0.2461], ["H", 0.3333, 0.5, 0.2461], ["H", 0.5, 0.8333, 0.2461], ["H", 0.6667, 0.6667, 0.2461], ["H", 0.6667, 0.1667, 0.2461], ["H", 0.8333, 0.5, 0.2461], ["H", 0.0, 0.8333, 0.2461], ["H", 1.0, 0.3333, 0.2461], ["O", 0.1733, 0.1012, 0.9215], ["Mg", 0.2177, 0.5122, 0.8248], ["B", 0.4599, 0.699, 0.8563], ["O", 0.7441, 0.059, 0.9675], ["B", 0.6782, 0.3254, 0.8185], ["O", 0.1515, 0.1363, 0.6441], ["O", 0.6762, 0.403, 0.6514], ["O", 0.9319, 0.852, 0.7371], ["O", 0.7955, 0.1094, 0.6125], ["O", 0.6362, 0.474, 0.6944], ["O", 0.2739, 0.634, 0.9652], ["O", 0.8626, 0.5545, 0.7295], ["B", 0.2483, 0.9252, 0.7804], ["O", 0.7275, 0.8706, 0.7403], ["O", 0.137, 0.7728, 0.703], ["O", 0.9775, 0.481, 0.7842], ["O", 0.3239, 0.2131, 0.6085], ["O", 0.5083, 0.5312, 0.6115], ["B", 0.8953, 0.8482, 0.6753], ["O", 0.9376, 0.1523, 0.9174], ["B", 0.6633, 0.6602, 0.9608], ["O", 0.4948, 0.6457, 0.7853], ["Mg", 0.7999, 0.8398, 0.7772], ["O", 0.6819, 0.8247, 0.8128], ["O", 0.5839, 0.9238, 0.7111], ["O", 0.6778, 0.1653, 0.7033], ["B", 0.5724, 0.03, 0.6992], ["B", 0.0657, 0.2054, 0.8495], ["O", 0.0535, 0.5542, 0.8293], ["Mg", 0.2033, 0.0069, 0.8881], ["B", 0.1524, 0.0692, 0.9485], ["B", 0.7434, 0.1936, 0.7282], ["O", 0.0905, 0.755, 0.6537], ["O", 0.9666, 0.0269, 0.7845], ["Mg", 0.2722, 0.3976, 0.7516], ["O", 0.3613, 0.4331, 0.6539], ["O", 0.8468, 0.9059, 0.6963], ["B", 0.8137, 0.4356, 0.8746], ["Mg", 0.9545, 0.1067, 0.6358], ["B", 0.5564, 0.5817, 0.7715], ["O", 0.7462, 0.0898, 0.7427], ["Mg", 0.7917, 0.1985, 0.9034], ["O", 0.8776, 0.8924, 0.6481], ["B", 0.1201, 0.9584, 0.8436], ["O", 0.2019, 0.3311, 0.9605], ["B", 0.0988, 0.4997, 0.7722], ["O", 0.7912, 0.3438, 0.9692], ["O", 0.0609, 0.1739, 0.8783], ["B", 0.8091, 0.8265, 0.7221], ["O", 0.0423, 0.9001, 0.6817], ["O", 0.2771, 0.5919, 0.61], ["O", 0.8212, 0.6877, 0.6732], ["B", 0.4235, 0.1059, 0.6777], ["B", 0.1612, 0.6526, 0.9608], ["O", 0.9857, 0.4478, 0.7076], ["Mg", 0.8922, 0.5923, 0.6418], ["Mg", 0.1444, 0.2732, 0.9184], ["O", 0.6917, 0.7986, 0.9605], ["Mg", 0.3564, 0.1748, 0.8157], ["B", 0.0405, 0.0494, 0.8111], ["B", 0.7261, 0.6169, 0.6931], ["O", 0.0431, 0.5556, 0.6106], ["O", 0.5752, 0.7887, 0.8683], ["O", 0.188, 0.4631, 0.7828], ["B", 0.8939, 0.85, 0.6224], ["Mg", 0.7539, 0.9226, 0.8522], ["O", 0.4362, 0.682, 0.8277], ["O", 0.0227, 0.0148, 0.9609], ["O", 0.6484, 0.039, 0.9243], ["O", 0.6972, 0.6337, 0.7725], ["O", 0.2448, 0.0792, 0.8494], ["B", 0.7377, 0.3264, 0.6371], ["O", 0.8536, 0.7151, 0.6137], ["Mg", 0.032, 0.7361, 0.7368], ["B", 0.2854, 0.8006, 0.8924], ["O", 0.2478, 0.7752, 0.8667], ["B", 0.9876, 0.374, 0.654], ["B", 0.4299, 0.4831, 0.6326], ["B", 0.6349, 0.0464, 0.951], ["B", 0.6805, 0.0809, 0.6292], ["B", 0.8832, 0.4474, 0.7249], ["O", 0.8818, 0.4017, 0.6497], ["O", 0.0228, 0.5343, 0.9624], ["O", 0.1361, 0.1794, 0.7491], ["B", 0.1952, 0.8209, 0.6337], ["O", 0.2683, 0.0797, 0.9635], ["O", 0.1299, 0.2587, 0.6089], ["O", 0.762, 0.1063, 0.8637], ["O", 0.6668, 0.1799, 0.6422], ["O", 0.7117, 0.6789, 0.7156], ["O", 0.0577, 0.9336, 0.8181], ["O", 0.9834, 0.2553, 0.662], ["B", 0.3035, 0.5877, 0.8955], ["O", 0.5101, 0.0223, 0.9635], ["O", 0.3249, 0.8376, 0.6398], ["O", 0.9468, 0.9642, 0.6056], ["O", 0.5766, 0.9418, 0.6336], ["O", 0.8089, 0.4459, 0.8176], ["O", 0.157, 0.8525, 0.6099], ["O", 0.303, 0.7007, 0.9082], ["B", 0.6061, 0.3697, 0.6755], ["B", 0.9464, 0.082, 0.8941], ["O", 0.7515, 0.3678, 0.6089], ["B", 0.1521, 0.5479, 0.6229], ["O", 0.98, 0.0859, 0.8337], ["O", 0.3403, 0.5904, 0.8688], ["O", 0.1267, 0.4845, 0.6484], ["B", 0.6844, 0.9585, 0.731], ["O", 0.4765, 0.4686, 0.7548], ["O", 0.2709, 0.4726, 0.9111], ["B", 0.0983, 0.8097, 0.6812], ["Mg", 0.3319, 0.9571, 0.944], ["Mg", 0.1872, 0.3543, 0.6786], ["O", 0.347, 0.0274, 0.7923], ["O", 0.8868, 0.5632, 0.8767], ["O", 0.8505, 0.9479, 0.8915], ["B", 0.1067, 0.4821, 0.7219], ["O", 0.5036, 0.2436, 0.6834], ["O", 0.6903, 0.2053, 0.8265], ["O", 0.797, 0.3237, 0.7383], ["O", 0.1913, 0.1782, 0.6907], ["O", 0.0565, 0.8647, 0.8641], ["O", 0.2972, 0.063, 0.6655], ["O", 0.1419, 0.3329, 0.8411], ["Mg", 0.0561, 0.0358, 0.7171], ["O", 0.765, 0.6273, 0.9645], ["O", 0.1956, 0.4362, 0.7155], ["O", 0.4499, 0.0121, 0.6066], ["O", 0.8861, 0.3796, 0.9237], ["B", 0.7285, 0.1916, 0.8514], ["B", 0.9474, 0.4911, 0.8109], ["O", 0.179, 0.7846, 0.9633], ["O", 0.1535, 0.8244, 0.7676], ["O", 0.178, 0.1693, 0.7983], ["B", 0.5474, 0.7253, 0.8088], ["B", 0.0972, 0.1305, 0.7745], ["Mg", 0.3383, 0.516, 0.9475], ["B", 0.4475, 0.9284, 0.6272], ["Mg", 0.6713, 0.5153, 0.7405], ["B", 0.8887, 0.413, 0.949], ["O", 0.2958, 0.9151, 0.9068], ["O", 0.555, 0.3138, 0.8159], ["O", 0.1182, 0.5558, 0.7458], ["O", 0.7361, 0.2993, 0.8737], ["B", 0.2128, 0.1212, 0.6683], ["O", 0.5212, 0.5564, 0.9629], ["Mg", 0.7966, 0.9639, 0.9326], ["B", 0.2098, 0.2053, 0.6198], ["Mg", 0.0567, 0.6907, 0.8559], ["O", 0.4561, 0.0065, 0.6852]]}, "definitions": "The barrier for holes is the channel's valence edge less the insulator's, and that for electrons is the insulator's conduction edge less the channel's. By our own rule, the glass's valence edge passes over one filled level for every 20 anions, which in oxides usually puts it 0.2 to 0.7 eV under the highest, and with nitrogen can put it further. Its conduction edge passes over up to as many empty levels that are spread over fewer than ten atoms.", "run_times": ["r²SCAN and HSE06 on the channel's crystal (4 atoms): 11 s on 16 vCPUs (Intel Xeon).", "melt, quench and vibrations of the glass with PET-MAD, 6 runs (134 atoms): 1,588 to 3,494 s each on 4 vCPUs (AMD EPYC, Intel Xeon).", "r²SCAN relaxation of the glass in the DFT code, 6 runs (134 atoms): 339 to 1,558 s each on 16 vCPUs (AMD EPYC, Intel Xeon).", "levels of the glass in the DFT code, once with HSE06 and twice with dielectric-dependent PBE0, 6 runs (134 atoms): 281 to 859 s each on 16 vCPUs (AMD EPYC, Intel Xeon).", "melt and quench of the insulator on the channel with PET-MAD, 10 runs (318 atoms): 852 to 3,114 s each on 16 vCPUs (AMD EPYC, Intel Xeon).", "r²SCAN relaxation of the stack in the DFT code, 10 runs (408 atoms): 630 to 1,819 s each on 16 vCPUs (AMD EPYC, Intel Xeon)."]}